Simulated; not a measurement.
{"formula": "Cs2MoF7", "space_group": "C2/c", "property": "magnetic ordering temperature, exchange couplings and magnons", "method": {"name": "r²SCAN+U (U = 2.7 eV on Mo) fit to collinear orders' energies, with a classical Monte Carlo", "program": "The DFT code and UppASD 6.0.2", "known_error": "On oxides and fluorides with a U it was mostly too low, and came within a quarter of the measured ordering temperature for 7 of 9 in our first test but only 1 of 11 in a second, where it gave 0.1 to 2 times the measured one, and it was far too high for a ferromagnetic iodide."}, "notes": ["These values belong to the calculated collinear order, which may well not be the real one, and another order would have others.", "The couplings are from the energies of collinear orders, with the relaxed crystal held. 16 runs were made, in cells of up to 40 atoms. The k-meshes have 16 to 36 points.", "The remaining notes are on the crystal's structure and ground state.", "The gap in r²SCAN+U may be too narrow, but a U on Mo or W can also open a gap in a crystal that is really a metal.", "r²SCAN+U can choose the wrong magnetic order, or give one to a crystal that really has none.", "A U can give moments to a compound with one d electron that really has none, as it does the metal SrVO₃, and VO₂, whose ions really pair."], "caution": "Some of these results are doubtful; see the notes after them.", "structure": {"cell": {"a": 15.056, "b": 6.626, "c": 10.911, "beta": 136.91}, "sites": [["Cs", "8f", 0.1633, 0.199, 0.247], ["Mo", "4e", 0, 0.7201, 0.25], ["F", "4e", 0, 0.4192, 0.25], ["F", "8f", 0.0835, 0.0379, 0.9074], ["F", "8f", 0.0869, 0.2872, 0.68], ["F", "8f", 0.1586, 0.3663, 0.9842]], "relaxed_in": "r²SCAN+U (U = 2.7 eV on Mo)", "starting_structure": "a calculated one from the Alexandria database"}, "values": {"curie_temperature_K": null}, "ground_state": {"method": "r²SCAN+U", "program": "dft", "energy_above_hull_meV_per_atom": 0, "magnetic_order": "ferromagnetic", "kind_of_order_is_decided_in_this_method": false}, "notes_on_the_results": {"notes": ["They are fitted to E = −Σ J e·e over pairs of unit vectors, so a positive J favours parallel spins. There are 7 couplings, out to 8.2 Å, which take in those of longer bonds. The fit misses the energies by 0.00 meV per spin, where those energies span 0.04 meV per spin. The spins are Mo 1.0 μB, by the orders' net moments.", "No coupling reaches 0.01 meV, so its spins are as good as free, and there are no values.", "The fit has strong couplings of opposite signs at about 6.6 Å. They may stand in for a longer bond that it lacks, in which case its ordering temperature and magnons may be far off.", "The remaining notes are on the crystal's structure and ground state.", "The magnetic order is undecided, since the lowest states are too close to rank with confidence."]}, "run_times": {"this_property": ["r²SCAN+U single point, 16 runs (spin-polarised): from 5 s (20 atoms, 36 k-points) to 31 s (40 atoms, 16 k-points) on 16 vCPUs, summing to 4.7 min."]}}